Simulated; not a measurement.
{"material": "amorphous In₇₀Ge₃₀ oxide", "nominal_atomic_percent": {"Ge": 11.32, "In": 26.42, "O": 62.26}, "how_its_cells_were_made": "The learned potential PET-MAD-S 1.6 cooled 6 melts of about 98 atoms (starting temperature 3300 to 3800 K) at 72 to 83 K/ps, with its pressure corrected to DFT's, to 45% of their starting temperature, and then to 300 K in a few ps. VASP, in r²SCAN+rVV10 without spin, then relaxed each glass's atoms and volume at 0 K. Springs kept the hot anions from pairing. So fast a quench leaves more disorder than a real glass has, and the composition may really crystallise or unmix.", "cells": 6, "density": {"method": "The volume that VASP's r²SCAN+rVV10 gave after the learned potential's quench.", "known_error": "It was 4% from the measured density (root mean square) in 45 oxide glasses and dense films.", "g_per_cm3": 6.25}, "thermal_conductivity": {"method": "Calculated by the harmonic theory of Allen and Feldman, in r²SCAN+rVV10 without spin, by our plane-wave PAW DFT code. That relaxed each cell's atoms again at its volume, to 0.003 eV/Å, and found its force constants by perturbation theory, at 500 eV and Γ. They were interpolated to 4×4×4 wavevectors, with the long-ranged forces of the Born charges. A mode's diffusivity sums its couplings to the others by the heat flux, and we gave that sum's delta function a Gaussian's standard deviation of 1 to 1.1 meV, which is four spacings of the lower half of the modes. The modes have Bose–Einstein statistics, and the structure is frozen at every temperature. Anharmonicity, the long free paths of sound waves, any electrons' heat and a film's interfaces are left out.", "known_error": "It usually reads low, and it failed its check on films. For about 55 bulk oxide glasses at room temperature, it gave a median 0.8 of the measured value, and 0.65 to 1.1 for eight in ten. About a quarter of those were measured as diffusivities, which we multiplied by our own heat capacities. For 19 oxide and nitride films the median was 0.8 too, but that range was 0.5 to 1.6, and it predicted the changes between one laboratory's films no better than assuming none. In–Zn and In–Ga–Zn oxides read 0.45 to 0.75, and no oxide of Hf or Zr could be checked. Other temperatures are nearly unchecked, and the cold values can be much lower still, as Si₃N₄'s was at 100 K.", "numerical_tests": "In tests on three to fourteen oxide cells each, other k-points, a higher cutoff or HSE06 moved the value at 300 K by under 2%. Twice the atoms moved Al₂O₃'s by 2%, and SiO₂'s by −1 ± 8%. VASP's force constants, with our own sum, agreed within 3% in two cells.", "cautions": ["Some of these results are doubtful; see the notes after them."], "at_300_k_w_per_m_k": 0.712, "its_standard_error_over_the_cells": 0.01, "by_cell_at_300_k_w_per_m_k": {"1": 0.68, "2": 0.712, "3": 0.722, "4": 0.694, "5": 0.766, "6": 0.696}, "thermal_diffusivity_at_300_k_mm2_per_s": 0.29, "by_temperature_w_per_m_k": {"100 K": 0.407, "150 K": 0.53, "200 K": 0.614, "250 K": 0.671, "300 K": 0.712, "400 K": 0.761, "500 K": 0.788, "600 K": 0.804}, "notes_on_the_results": {"cautions": ["In cell 1, some interpolated modes away from Γ are imaginary, and are left out."]}}, "minimum_thermal_conductivity": {"method": "Cahill and Pohl's formula, for comparison, with the speeds of sound from Voigt's averages of VASP's r²SCAN+rVV10 elastic constants. For those a learned potential proposed how the ions follow a strain.", "known_error": "For about 75 oxides and nitrides, the value at 300 K was a median 1.0 times the measured one, and 0.7 to 1.6 for eight in ten. Such cells' Young's moduli average about a fifth under the measured ones, so the speeds are probably a tenth low.", "longitudinal_and_transverse_speeds_km_per_s": [4.97, 2.54], "at_300_k_w_per_m_k": 0.91, "at_high_temperature_w_per_m_k": 1.0}, "thermodynamics": {"method": "Our harmonic sums over the same r²SCAN+rVV10 modes of our DFT code, at constant volume.", "known_error": "They weren't checked against measurements. They leave out anharmonicity, expansion, the glass transition and the configurational entropy.", "heat_capacity_j_per_g_k": {"100 K": 0.173, "150 K": 0.252, "200 K": 0.313, "250 K": 0.358, "300 K": 0.392, "400 K": 0.435, "500 K": 0.46, "600 K": 0.475}, "vibrational_entropy_at_300_k_j_per_k_and_mole_of_atoms": 20.9, "zero_point_energy_mev_per_atom": 66.6}, "vibrations": {"method": "Our sums over the same harmonic r²SCAN+rVV10 modes and Allen–Feldman diffusivities of our DFT code, with the cells pooled. A participation ratio is 1 where all atoms share a mode's energy equally.", "known_error": "They weren't checked against measurements. In four cells of various glasses, VASP's wavenumbers agreed within about 5 cm⁻¹ (root mean square). So small a cell describes the lowest band poorly, and overstates a localised mode's participation ratio.", "columns": ["per cent of the modes", "their mean diffusivity in mm²/s", "per cent of the conductivity at 300 K", "their mean participation ratio at Γ", "per cent of the infrared intensity at Γ, by the Born charges of every cell"], "by_wavenumber_per_cm": {"0 to 50": [1.9, 0.805, 6.9, 0.17, 0.3], "50 to 100": [8.9, 0.454, 18.0, 0.26, 1.2], "100 to 150": [10.8, 0.396, 18.8, 0.31, 2.2], "150 to 200": [9.5, 0.35, 14.2, 0.37, 4.2], "200 to 250": [8.7, 0.254, 9.1, 0.39, 5.4], "250 to 300": [7.7, 0.2, 6.0, 0.35, 6.5], "300 to 350": [6.7, 0.19, 4.7, 0.31, 7.6], "350 to 400": [6.0, 0.197, 4.1, 0.27, 9.8], "400 to 450": [5.8, 0.232, 4.4, 0.26, 13.0], "450 to 500": [6.1, 0.234, 4.2, 0.26, 11.2], "500 to 550": [5.6, 0.232, 3.5, 0.25, 10.2], "550 to 600": [4.8, 0.19, 2.3, 0.18, 5.8], "600 to 650": [4.3, 0.143, 1.4, 0.16, 4.9], "650 to 700": [4.0, 0.133, 1.1, 0.13, 6.4], "700 to 750": [3.5, 0.12, 0.8, 0.11, 4.4], "750 to 800": [3.1, 0.078, 0.4, 0.09, 3.3], "800 to 850": [1.8, 0.045, 0.1, 0.04, 2.1], "850 to 900": [0.7, 0.026, 0.0, 0.02, 1.0], "900 to 950": [0.1, 0.015, 0.0, 0.01, 0.2]}}, "dielectric_response": {"method": "Perturbation theory in r²SCAN+rVV10 by our DFT code, on a shifted 2×2×2 mesh, with the ions' part from the harmonic modes at Γ. One soft mode can dominate that part in a cell, so these are medians over every cell.", "known_error": "These weren't themselves checked against measurements. In 356 oxide cells both constants were a median 2% above those of a method in VASP, whose static constant erred by about 25% against measured oxides. That one was 1.6 to 1.8 times too high for five of nine films with much La or Zr, and only 0.4 to 0.6 of the four highest measured constants, those of Nb₂O₅, SrTa₂O₆, LaLuO₃ and a bismuth borate.", "electronic_dielectric_constant": 4.09, "static_dielectric_constant": 15.0, "mean_born_charges_e": {"Ge": 3.49, "In": 3.3, "O": -2.04}}, "run_times": ["r²SCAN+rVV10 relaxation, perturbation theory with a field and Allen–Feldman sums in our DFT code, 6 runs (98 to 101 atoms): 535 to 713 s each on 16 vCPUs (AMD EPYC)."]}